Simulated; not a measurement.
{"formula": "TiVFeRu", "space_group": "P4mm", "property": "Mössbauer parameters", "of": {"nucleus": "99Ru"}, "method": {"name": "r²SCAN", "program": "dft", "known_error": "In our tests its isomer shifts missed 11 measured ones by 0.06 mm/s on average, of a range of 1.9."}, "notes": ["The parameters are for atoms at rest. Velocities are for the γ ray of 89.4 keV. The coupling is eQVzz, for the excited level's tabulated quadrupole moment Q of +231 mb (Stone, IAEA, INDC(NDS)-0833, 2021).", "The hyperfine field rests on the calculated magnetic order, leaves out its orbital and dipolar parts, which can be as large, and isn't given as a value. In our tests on two oxides, with parallel spins, it was 0.9 and 2.9 times the measured one.", "The isomer shift is against Ru metal, from the density at the nucleus by a straight line that is fitted to the measured shifts of 11 sites. Four of those are complex ions, which we calculated in salts of our own choice. We haven't compared this nucleus's calculated couplings with measured ones.", "The gradients are those of the magnetic state, whose order, uneven filling of the orbitals or slight distortion can give a site a gradient or an asymmetry that the structure's symmetry forbids.", "The remaining notes are on the crystal's structure and ground state.", "r²SCAN puts the magnetic metals Cr, Fe and Co too low in energy beside many of their compounds, so one that has been made can seem unstable, most of all where that element is among its competing phases.", "r²SCAN can give a metal moments that are too large, or that the real one lacks, and can choose the wrong order."], "values": {"sites": {"Ru": {"isomer_shift_mm_per_s": 0.11, "quadrupole_coupling_mm_per_s": 0.13, "Vzz_1e21_V_per_m2": 1.69, "asymmetry": 0, "Vzz_axis": "along c (towards a neighbouring Fe)", "contact_hyperfine_field_T": null}}}, "structure": {"cell": {"a": 2.992, "c": 5.971}, "sites": [["Ti", "1a", 0, 0, 0], ["V", "1a", 0, 0, 0.4851], ["Fe", "1b", 0.5, 0.5, 0.254], ["Ru", "1b", 0.5, 0.5, 0.7363]], "relaxed_in": "r²SCAN", "starting_structure": "a calculated one from the Alexandria database"}, "ground_state": {"method": "r²SCAN", "program": "dft", "energy_above_hull_meV_per_atom": 124, "magnetic_order": "ferrimagnetic"}, "notes_on_the_results": {"notes": ["At Ru the calculation gives a contact hyperfine field of −3.0 T, counted as positive along the crystal's net spin moment.", "By Löwdin's projections, Ru's d orbitals hold 7.41 electrons, and dxy + dx²−y² − (dxz + dyz)/2 − dz² is 0.00, with z along the axis of Vzz. These counts move charge from anions to cations, so they compare only between sites with like neighbours, and to about 0.03 electron. A positive imbalance makes Vzz more positive, but uneven p orbitals, which aren't counted, often outweigh it."]}, "run_times": {"this_property": ["r²SCAN single point with electric field gradients, 2 runs (4 atoms, spin-polarised): 49 s (7,200 k-points) and 96 s (18,772 k-points) on 16 vCPUs (AMD EPYC).", "r²SCAN single point (4 atoms, 3,872 k-points, spin-polarised): 3.0 min on 4 vCPUs (Intel Xeon).", "Together these used 51 vCPU-minutes."]}}